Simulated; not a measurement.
{"formula": "Cd4As2Br3", "space_group": "Pa-3", "property": "relaxed structure and ground state", "method": {"name": "BLYP", "program": "dft", "in_general": "The crystal is relaxed with density functional theory in a plane-wave PAW code, using BLYP, a GGA functional, with spin. DFT starts from a learned potential's guess (PET-MAD or PET-OMat) where that lies near the starting structure, and from the starting structure too where the guess goes far. A few collinear magnetic orders are tried wherever a moment survives, and the relaxation keeps the starting symmetry unless such an order lowers it. All this is at 0 K, for perfectly ordered crystals, without zero-point energy, spin–orbit coupling, a Hubbard U or long-range dispersion forces."}, "structure": {"cell": {"a": 13.296}, "sites": [["Cd", "8c", 0.2251, 0.2251, 0.2251], ["Cd", "24d", 0.0106, 0.75, 0.4654], ["As", "8c", 0.111, 0.111, 0.111], ["As", "8c", 0.4458, 0.4458, 0.4458], ["Br", "24d", 0.074, 0.7239, 0.6774]], "relaxed_in": "BLYP", "starting_structure": "a measured one from the Crystallography Open Database", "before_relaxation": {"space_group": "Pa-3", "cell": {"a": 12.625}, "sites": [["Cd", "8c", 0.2197, 0.2197, 0.2197], ["Cd", "24d", 0.0124, 0.7491, 0.4737], ["As", "8c", 0.1024, 0.1024, 0.1024], ["As", "8c", 0.4452, 0.4452, 0.4452], ["Br", "24d", 0.0683, 0.738, 0.6875]]}}, "values": {"volume_Å3_per_atom": 32.64, "density_g_per_cm3": 4.74, "formation_energy_eV_per_atom": -0.573, "band_gap_eV": 0.76, "least_direct_gap_eV": 0.76, "magnetic_order": "none"}, "measured": ["Measured at 150 K: a = 12.625 Å (Kars et al., Acta Crystallographica E, 2014; COD 2239407). The relaxed volume is 16.8% larger. In the measured cell, the relaxed fractional coordinates put every atom within 0.23 Å of its measured place."], "notes_on_the_results": {"notes": ["Relaxed Cd₄As₂Br₃: space group Pa-3, 72 atoms in the primitive cell, 32.64 Å³ per atom, 4.74 g/cm³", "Neighbours: Cd1 has 1 As at 2.63 Å and 3 Br at 2.83 Å [CdAsBr₃, with angles of 92 and 124°]. Cd2 has 2 As at 2.66 and 2.68 Å (140° apart) and 2 Br at 2.96 and 3.04 Å [CdAs₂Br₂, with angles of 82 to 140°]. As1 has 4 Cd (1 at 2.63 and 3 at 2.66 Å). As2 has 1 As at 2.50 Å and 3 Cd at 2.68 Å. Br has 3 Cd (1 at 2.83, 1 at 2.96 and 1 at 3.04 Å).", "Formation energy: −0.573 eV per atom, from hcp Cd (space group P6_3/mmc), grey As (space group R-3m) and solid Br₂ (space group Cmce).", "Magnetism: no moments survive from a start with parallel spins.", "Band gap (BLYP): 0.76 eV, direct, at Γ."]}, "run_times": {"this_calculation": ["The learned potential PET-MAD, first guess at the structure, which DFT may not use (72 atoms): 17 s on 4 vCPUs (AMD EPYC).", "BLYP single point (72 atoms, 4 k-points, spin-polarised): 86 s on 4 vCPUs (Intel Xeon).", "BLYP single point, 2 runs (72 atoms): 27 s (3×3×3 k-mesh) and 33 s (16 k-points) on 16 vCPUs (AMD EPYC).", "BLYP relaxation (72 atoms, 3×3×3 k-mesh, 6 steps): 69 s on 16 vCPUs (Intel Xeon).", "BLYP single point with band energies, 2 runs (72 atoms, 3×3×3 k-mesh): 27 s (bands at 2 k-points) and 2.1 min (bands at 18 k-points) on 16 vCPUs (AMD EPYC).", "Together these used 82 vCPU-minutes."]}}